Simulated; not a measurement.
{"formula": "Mg2C3", "space_group": "Pnnm", "property": "Seebeck coefficient against doping and temperature", "of": {"carriers": "holes"}, "method": {"name": "Boltzmann equation at a constant relaxation time, on r²SCAN's bands with spin–orbit coupling", "program": "The DFT code and BoltzTraP2 26.3.1"}, "notes": ["BoltzTraP2 interpolated the bands from 472 k-points that symmetry leaves distinct, and misses further points near the edges by about 1 meV.", "Each mass is that of one parabolic band with as many holes and the same conductivity or Seebeck coefficient.", "While one sign of carrier conducts, the coefficient depends on how the relaxation time changes with energy, and not on its length. The second set of values has scattering in proportion to the density of states, which in doped crystals missed measurements by more, nearly always falling short, and sometimes had the wrong sign.", "Doping only moves the Fermi level in the static crystal's bands, which is crude at 10²¹ per cm³. Phonon drag and polarons are left out, and whether the crystal can be so doped or so heated isn't calculated.", "The remaining notes are on the crystal's structure and ground state.", "The gap in r²SCAN is typically 20 to 30% too narrow, by our tests."], "caution": "Some of these results are doubtful; see the notes after them.", "structure": {"cell": {"a": 5.264, "b": 6.401, "c": 3.718}, "sites": [["Mg", "4g", 0.3917, 0.2089, 0], ["C", "2a", 0, 0, 0], ["C", "4g", 0.207, 0.8827, 0]], "relaxed_in": "r²SCAN", "starting_structure": "a calculated one from the Materials Project"}, "values": {"net_doping_per_cm3": [1e+18, 1e+19, 1e+20, 1e+21], "seebeck_coefficient_microvolt_per_K": {"300 K": [614, 416, 222, 70], "600 K": [700, 502, 306, 132], "900 K": [758, 560, 363, 180]}, "seebeck_coefficient_with_scattering_by_density_of_states_microvolt_per_K": {"300 K": [579, 381, 189, 36], "600 K": [652, 454, 258, 78], "900 K": [699, 500, 303, 119]}, "seebeck_coefficient_by_axis_microvolt_per_K": {"a": {"300 K": [607, 409, 214, 57], "600 K": [683, 484, 288, 110], "900 K": [744, 546, 349, 174]}, "b": {"300 K": [635, 437, 238, 58], "600 K": [703, 504, 307, 127], "900 K": [776, 578, 382, 211]}, "c": {"300 K": [616, 418, 224, 74], "600 K": [705, 507, 311, 137], "900 K": [760, 562, 365, 180]}}, "conductivity_over_relaxation_time_1e18_per_ohm_m_s": {"300 K": [0.023, 0.23, 2.3, 22], "600 K": [0.022, 0.22, 2.2, 20], "900 K": [0.02, 0.2, 2.0, 19]}, "conductivity_over_relaxation_time_by_axis_1e18_per_ohm_m_s": {"a": {"300 K": [0.015, 0.15, 1.5, 13], "600 K": [0.013, 0.13, 1.3, 11], "900 K": [0.011, 0.11, 1.1, 9.9]}, "b": {"300 K": [0.0019, 0.019, 0.2, 2.1], "600 K": [0.002, 0.02, 0.2, 1.8], "900 K": [0.0019, 0.019, 0.19, 1.8]}, "c": {"300 K": [0.051, 0.51, 5.1, 50], "600 K": [0.05, 0.5, 5.0, 49], "900 K": [0.048, 0.48, 4.7, 46]}}, "fermi_level_below_the_valence_band_top_eV": {"300 K": [-0.12, -0.06, 0.0, 0.13], "600 K": [-0.3, -0.18, -0.05, 0.11], "900 K": [-0.5, -0.32, -0.14, 0.08]}, "conductivity_mass_in_electron_masses": {"300 K": [1.2, 1.2, 1.2, 1.3], "600 K": [1.3, 1.3, 1.3, 1.4], "900 K": [1.4, 1.4, 1.4, 1.5]}, "seebeck_mass_in_electron_masses": {"300 K": [2.5, 2.5, 2.5, 2.4], "600 K": [2.5, 2.5, 2.5, 2.6], "900 K": [2.6, 2.6, 2.6, 2.7]}, "highest_power_factor_over_relaxation_time_1e10_W_per_m_K2_s": {"300 K": 13, "600 K": 36, "900 K": 62}, "doping_at_that_power_factor_per_cm3": {"300 K": 3e+20, "600 K": 1e+21, "900 K": 1e+21}, "seebeck_coefficient_at_that_power_factor_microvolt_per_K": {"300 K": 142, "600 K": 132, "900 K": 180}, "gap_of_these_bands_eV": 1.98}, "ground_state": {"method": "r²SCAN", "program": "dft", "energy_above_hull_meV_per_atom": 59, "magnetic_order": "none"}, "notes_on_the_results": {"notes": ["The bands have a gap of 1.98 eV, against a gap of 1.98 eV without spin–orbit coupling.", "Within 0.3 eV of their top, the valence bands have maxima at Γ (one valley) and at the zone-boundary point k = (0, 0.5, 0) (one valley, 0.05 eV lower). Here k is in the reciprocal axes of the conventional cell. Valleys with a barrier of under 15 meV between them count as one.", "The values without an axis are for grains of all orientations side by side. It can conduct under 5% as well along b as it does at best, so the coefficient there is of little use.", "The highest power factor is sought among the dopings of 10¹⁷ to 10²¹ per cm³ that give the coefficient the carriers' own sign, and leave the Fermi level within 0.5 eV of the gap. At 600 and 900 K it is still rising at one of those limits."], "on_the_method": {"known_error": "In our only tests with gaps over 1 eV in r²SCAN, on three oxides and TiCoSb, whose gaps reach 2.2 eV, it fell short of all 14 measured coefficients, typically by a third."}}, "run_times": {"this_property": ["r²SCAN+SOC single point with band energies, 3 runs (10 atoms, 72 k-points): from 9 s (bands at 60 k-points) to 15 s (bands at 211 k-points) on 16 vCPUs (AMD EPYC), summing to 34 s.", "r²SCAN+SOC single point with band energies (10 atoms, 72 k-points, bands at 11 k-points): 10 s on 4 vCPUs (AMD EPYC).", "BoltzTraP2, band interpolation and Boltzmann transport (10 atoms, 8 bands, 472 irreducible k-points): 23 s on 4 vCPUs (AMD EPYC).", "BoltzTraP2, band interpolation and search for valleys (10 atoms, 8 bands, 472 irreducible k-points): 19 s on 4 vCPUs (AMD EPYC).", "Together these used 13 vCPU-minutes."]}}